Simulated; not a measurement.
{"formula": "Ca2LaTaO6", "space_group": "Pc", "property": "phonon spectrum", "method": {"name": "harmonic phonons by finite displacements in r²SCAN", "program": "The DFT code for the forces and phonopy 4.13 for the interpolation, with our own scripts for the force constants and sums", "known_error": "In our tests of r²SCAN on insulators without moments, the highest optical frequency at Γ, without any longitudinal shift, was typically 1.3% from the measured one (91 crystals) and the entropy at 298 K 1.2% (62), with nine in ten within about 6 and 4%, but one soft polar mode was 30% too low."}, "notes": ["The force constants are from frozen waves at 8 distinct wavevectors, on a superlattice that is at least 11 Å across.", "The LO–TO splitting is from Born charges and ε∞ found by perturbation theory with r²SCAN.", "The optical frequencies at Γ are without the shift of the longitudinal modes.", "The sums over the modes are given whether or not the crystal survives to each temperature, and leave out anharmonicity and thermal expansion.", "An instability between the calculated wavevectors could be missed, as could a weak one to a uniform strain.", "The Debye temperature is that of a Debye spectrum with the same mean frequency, and can lie far from the usual one, which rests on the sound waves.", "The dispersion's lines are in the reciprocal axes of the conventional cell, and run from Γ up to the wave that doubles the primitive cell. A point with * is interpolated, which is least sure for the lowest branches, and can make a real mode imaginary. At ζ = 0 the longitudinal modes have their shift for that direction.", "Wavevectors q are in the reciprocal axes of the conventional cell.", "The values leave out spin–orbit coupling.", "The remaining notes are on the crystal's structure and ground state.", "In a wide-gap oxide of Ti, V, Nb, Ta, Mo or W, the gap in r²SCAN is typically 0 to 15% below the measured edge of absorption, by our tests."], "values": {"has_imaginary_modes": false, "highest_frequency_cm-1": 758, "optical_frequencies_at_gamma_cm-1": [71, 82, 90, 103, 114, 121, 127, 131, 138, 140, 151, 154, 165, 171, 190, 193, 202, 217, 230, 232, 238, 239, 245, 248, 260, 267, 278, 279, 287, 289, 298, 301, 327, 329, 332, 353, 374, 377, 400, 423, 429, 430, 436, 445, 484, 495, 499, 510, 524, 540, 544, 554, 567, 573, 633, 753, 754], "highest_longitudinal_frequency_at_gamma_cm-1": 755, "frequencies_at_zone_boundary_cm-1": {"q = (1/2, 1/2, 1/2)": [56, 56, 70, 70, 100, 100, 103, 103, 118, 118, 134, 134, 139, 139, 148, 148, 175, 175, 201, 201, 210, 210, 225, 225, 236, 236, 255, 255, 285, 285, 294, 294, 304, 304, 331, 331, 359, 359, 374, 374, 382, 382, 412, 412, 447, 447, 474, 474, 503, 503, 528, 528, 555, 555, 571, 571, 641, 641, 755, 755], "q = (0, 0, 1/2)": [58, 58, 64, 64, 84, 84, 105, 105, 125, 125, 136, 136, 142, 142, 171, 171, 181, 181, 207, 207, 218, 218, 223, 223, 245, 245, 266, 266, 271, 271, 291, 291, 300, 300, 318, 318, 342, 342, 362, 362, 411, 411, 425, 425, 441, 441, 471, 471, 504, 504, 533, 533, 545, 545, 567, 567, 649, 649, 754, 754], "q = (1/2, 0, 0)": [58, 70, 75, 79, 83, 85, 98, 102, 113, 115, 129, 139, 141, 154, 158, 167, 172, 174, 187, 193, 216, 220, 236, 236, 249, 252, 256, 264, 268, 280, 290, 296, 301, 308, 312, 316, 333, 348, 360, 367, 389, 392, 409, 420, 443, 451, 484, 489, 507, 515, 522, 524, 544, 568, 572, 574, 644, 658, 757, 758], "q = (0, 1/2, 1/2)": [65, 65, 72, 72, 81, 81, 104, 104, 123, 123, 136, 136, 149, 149, 167, 167, 174, 174, 195, 195, 221, 221, 241, 241, 252, 252, 276, 276, 279, 279, 285, 285, 296, 296, 315, 315, 345, 345, 353, 353, 400, 400, 419, 419, 436, 436, 484, 484, 496, 496, 532, 532, 554, 554, 579, 579, 653, 653, 756, 756], "q = (0, 1/2, 0)": [66, 66, 69, 82, 92, 98, 102, 103, 121, 125, 131, 134, 147, 151, 156, 160, 167, 177, 197, 199, 220, 221, 235, 238, 249, 250, 268, 269, 277, 283, 285, 294, 307, 314, 318, 321, 337, 346, 349, 355, 400, 403, 408, 417, 444, 450, 466, 482, 504, 514, 522, 530, 545, 554, 574, 583, 644, 664, 754, 756], "q = (1/2, 1/2, 0)": [66, 70, 78, 82, 93, 97, 98, 115, 116, 119, 126, 134, 137, 144, 157, 158, 166, 173, 175, 186, 215, 215, 229, 235, 238, 247, 263, 263, 282, 288, 294, 296, 310, 313, 330, 332, 348, 357, 370, 374, 385, 388, 400, 412, 439, 454, 467, 478, 505, 515, 526, 534, 545, 560, 564, 577, 641, 642, 755, 756], "q = (1/2, 0, 1/2)": [70, 70, 76, 76, 85, 85, 97, 97, 114, 114, 138, 138, 151, 151, 159, 159, 171, 171, 191, 191, 223, 223, 229, 229, 247, 247, 256, 256, 277, 277, 288, 288, 306, 306, 318, 318, 346, 346, 369, 369, 390, 390, 407, 407, 452, 452, 476, 476, 513, 513, 527, 527, 558, 558, 566, 566, 653, 653, 756, 756]}, "dispersion_cm-1": {"(ζ, 0, 0)": {"ζ = 0": [0, 0, 0, 71, 84, 90, 103, 114, 121, 127, 131, 138, 140, 154, 164, 171, 174, 190, 193, 202, 217, 232, 235, 239, 240, 248, 260, 267, 276, 279, 281, 287, 289, 298, 303, 329, 329, 351, 374, 377, 400, 423, 427, 430, 434, 445, 469, 484, 499, 502, 510, 524, 540, 554, 565, 573, 633, 682, 753, 754], "ζ = 1/4*": [50, 56, 71, 74, 88, 90, 100, 110, 115, 119, 129, 141, 143, 150, 156, 163, 169, 179, 186, 205, 220, 224, 231, 239, 246, 248, 262, 266, 272, 277, 287, 293, 294, 304, 312, 326, 341, 345, 359, 371, 397, 399, 415, 416, 449, 451, 480, 481, 504, 511, 514, 529, 543, 555, 569, 569, 643, 670, 753, 757], "ζ = 1/2": [58, 70, 75, 79, 83, 85, 98, 102, 113, 115, 129, 139, 141, 154, 158, 167, 172, 174, 187, 193, 216, 220, 236, 236, 249, 252, 256, 264, 268, 280, 290, 296, 301, 308, 312, 316, 333, 348, 360, 367, 389, 392, 409, 420, 443, 451, 484, 489, 507, 515, 522, 524, 544, 568, 572, 574, 644, 658, 757, 758]}, "(0, ζ, 0)": {"ζ = 0": [0, 0, 0, 72, 82, 90, 103, 114, 122, 127, 131, 138, 140, 151, 163, 165, 174, 192, 201, 207, 223, 230, 232, 238, 239, 245, 248, 260, 271, 278, 279, 288, 296, 301, 315, 327, 332, 353, 366, 374, 400, 423, 426, 429, 435, 436, 447, 484, 495, 510, 518, 540, 544, 553, 567, 571, 633, 683, 753, 755], "ζ = 1/4*": [44, 48, 72, 77, 85, 92, 105, 112, 116, 122, 127, 139, 144, 150, 154, 161, 175, 187, 193, 209, 214, 225, 230, 235, 241, 254, 259, 271, 275, 281, 286, 292, 297, 300, 319, 329, 337, 347, 357, 364, 399, 408, 415, 427, 437, 447, 458, 482, 499, 515, 522, 531, 539, 555, 572, 581, 635, 675, 754, 755], "ζ = 1/2": [66, 66, 69, 82, 92, 98, 102, 103, 121, 125, 131, 134, 147, 151, 156, 160, 167, 177, 197, 199, 220, 221, 235, 238, 249, 250, 268, 269, 277, 283, 285, 294, 307, 314, 318, 321, 337, 346, 349, 355, 400, 403, 408, 417, 444, 450, 466, 482, 504, 514, 522, 530, 545, 554, 574, 583, 644, 664, 754, 756]}, "(0, 0, ζ)": {"ζ = 0": [0, 0, 0, 71, 85, 103, 110, 120, 121, 127, 131, 140, 147, 154, 159, 167, 171, 190, 193, 202, 217, 230, 233, 239, 243, 248, 260, 267, 273, 278, 284, 287, 289, 298, 302, 329, 332, 352, 374, 377, 400, 418, 428, 430, 430, 444, 445, 484, 499, 505, 524, 537, 542, 554, 565, 573, 633, 663, 753, 754], "ζ = 1/4*": [32, 35, 58, 69, 80, 93, 105, 116, 117, 126, 132, 141, 145, 151, 164, 173, 176, 181, 198, 205, 216, 220, 229, 240, 242, 246, 260, 270, 271, 278, 284, 286, 297, 302, 303, 329, 334, 347, 369, 371, 405, 414, 425, 428, 435, 445, 456, 480, 502, 505, 527, 537, 542, 551, 565, 571, 638, 659, 754, 754], "ζ = 1/2": [58, 58, 64, 64, 84, 84, 105, 105, 125, 125, 136, 136, 142, 142, 171, 171, 181, 181, 207, 207, 218, 218, 223, 223, 245, 245, 266, 266, 271, 271, 291, 291, 300, 300, 318, 318, 342, 342, 362, 362, 411, 411, 425, 425, 441, 441, 471, 471, 504, 504, 533, 533, 545, 545, 567, 567, 649, 649, 754, 754]}}, "density_of_states": {"bin_width_cm-1": 40, "percent_of_modes": [0, 6, 9, 10, 7, 8, 8, 10, 6, 5, 5, 5, 4, 6, 3, 0, 3, 0, 3]}, "mean_frequency_cm-1": 314, "mean_frequency_by_element_cm-1": {"Ca": 226, "La": 129, "Ta": 175, "O": 397}, "debye_temperature_of_the_mean_frequency_K": 602, "widest_gap_cm-1": 69, "branch_groups": [{"branches": 48, "range_cm-1": [0, 489], "kinetic_energy_percent": {"O": 51, "Ca": 25, "La": 12, "Ta": 12}}, {"branches": 8, "range_cm-1": [495, 583], "kinetic_energy_percent": {"O": 97}}, {"branches": 2, "range_cm-1": [633, 683], "kinetic_energy_percent": {"O": 93}}, {"branches": 2, "range_cm-1": [752, 758], "kinetic_energy_percent": {"O": 99}}], "zero_point_energy_meV_per_atom": 58.4, "vibrational_free_energy_meV_per_atom": {"50 K": 58, "100 K": 56, "200 K": 45, "298 K": 26, "600 K": -69, "1000 K": -253}, "vibrational_entropy_J_per_K_mol_atoms": {"50 K": 1.7, "100 K": 6.0, "200 K": 14.8, "298 K": 22.2, "600 K": 37.6, "1000 K": 49.9}, "isochoric_heat_capacity_J_per_K_mol_atoms": {"50 K": 3.6, "100 K": 9.1, "200 K": 16.6, "298 K": 20.1, "600 K": 23.5, "1000 K": 24.4}, "isochoric_specific_heat_at_298_K_J_per_g_K": 0.405, "mean_on_site_force_constant_N_per_m": {"Ca": 140, "La": 193, "Ta": 478, "O": 177}, "rms_displacement_along_one_axis_at_298_K_Å": {"Ca": 0.085, "La": 0.08, "Ta": 0.061, "O": 0.094}, "rms_displacement_along_one_axis_at_0_K_Å": {"Ca": 0.048, "La": 0.035, "Ta": 0.028, "O": 0.06}, "rms_displacement_by_axis_at_298_K_Å": {"Ca": {"a": 0.084, "b": 0.078, "c": 0.091}, "La": {"a": 0.082, "b": 0.077, "c": 0.082}, "Ta": {"a": 0.061, "b": 0.06, "c": 0.062}, "O": {"a": 0.092, "b": 0.091, "c": 0.099}}}, "structure": {"cell": {"a": 5.661, "b": 5.901, "c": 9.926, "beta": 124.64}, "sites": [["Ca", "2a", 0, 0.1954, 0], ["Ca", "2a", 0.2287, 0.2478, 0.7458], ["La", "2a", 0.4611, 0.3029, 0.4909], ["Ta", "2a", 0.7268, 0.2476, 0.2435], ["O", "2a", 0.0669, 0.068, 0.2984], ["O", "2a", 0.3899, 0.4278, 0.1931], ["O", "2a", 0.4829, 0.0307, 0.6759], ["O", "2a", 0.6167, 0.2979, 0.0162], ["O", "2a", 0.8459, 0.1951, 0.4742], ["O", "2a", 0.9691, 0.4708, 0.8132]], "relaxed_in": "r²SCAN", "starting_structure": "a calculated one from the Materials Project"}, "ground_state": {"method": "r²SCAN", "program": "dft", "energy_above_hull_meV_per_atom": 0, "magnetic_order": "none"}, "notes_on_the_results": {"notes": ["The zone's boundary is listed only where a wave doubles the cell. The softest mode there has 36% of its kinetic energy on La, 23% on O, 23% on Ta and 18% on Ca. O moves furthest."]}, "run_times": {"this_property": ["r²SCAN single point, 61 runs (20 atoms, 32 k-points): 17 to 25 s each on 4 vCPUs (AMD EPYC), summing to 23 min.", "r²SCAN single point, 210 runs (40 atoms, 16 k-points): 7 to 34 s each on 16 vCPUs, summing to 51 min.", "r²SCAN DFPT permittivity and Born charges with their ground state (20 atoms, 36 k-points, further k-points of its own for the field's response): 59 s on 4 vCPUs (Intel Xeon Platinum 8124M).", "phonopy, phonon spectrum and thermal properties from given force constants (20 atoms): 6 s on 4 vCPUs (AMD EPYC).", "phonopy, phonon density of states from given force constants (20 atoms): 3 s on 4 vCPUs (AMD EPYC).", "phonopy, phonon dispersion from given force constants (20 atoms): 2 s on 4 vCPUs (AMD EPYC).", "Together these used 15 vCPU-hours."]}}